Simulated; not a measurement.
{"material": "amorphous SiO₂/largely crystalline HfO₂ with an oxide layer of Pm", "family": "dipole layers between amorphous silica and largely crystalline hafnia", "design": {"dopant": "Pm", "codopant": null, "share": 50}, "added_cations_1e14_per_cm2": {"Pm": 7.26}, "method": "Learned potentials made this structure. NEP89 quenched the two films, and PET-MAD relaxed them, and then, with every mass set to 25 u, melted the middle of the stack at 5000 K, held it at 3200 K for 4.5 ps, cooled it to 1400 K in 9 ps and then to 100 K, and relaxed it. r²SCAN in our DFT code at 500 eV (PAW, Γ point, dipole correction) then relaxed it for up to 12 steps, towards 0.12 eV/Å. Atoms tagged 0 stayed where the potentials put them, and those tagged 2 moved as one body. The undoped stacks' and crystalline oxides' values were calculated beforehand in our DFT code, with the same PAW files. A threshold shift is the vacuum step of a blank, which is the same stack with a layer of HfO₂, less this stack's. The learned potential is poor for open 4f shells, so it melted La in place of Pm, and only the DFT relaxation tells the two apart. There Pm is trivalent, with its 4f electrons held in the core, so their levels are left out of the gap.", "check_against_measurements": "This method missed its check: for six elements, differences between mean shifts were 0.32 V off, where 0.25 was allowed and predicting no change gives 0.44. That supports a large change's direction, and not its size. The other quantities are unchecked. No measured shift was compared for Pm.", "limits": "There is no silicon channel, gate metal or fixed charge, and the layer was put at the interface by hand. The potentials have no explicit long-range electrostatics. PET-MAD's energies favour large dipoles more than r²SCAN's do, so it probably exaggerates differences between layers. The slab's free faces can set its gap. The melt's height is fixed by an assumed volume for each oxide, which the added thickness mostly repeats.", "note": "This is one small glass. Its step scatters from glass to glass by 0.6 to 1.2 V, depending on the layer, so only the mean of many is a prediction. A state's shares are as our DFT code divides it among the atoms, and another division would give other shares.", "caution": "Some of these results are doubtful; see the notes after them.", "zero_of_the_shifts": "The blank only adds HfO₂ to HfO₂, which should shift nothing, yet its vacuum step lies 0.26 ± 0.05 V from that of the stack with no layer, for an unknown cause. So the zero of these shifts is unsure by about that much, and those from the blank were mostly more negative than the measured ones.", "threshold_shift_of_all_cells_V": {"mean": -0.532, "standard_error": 0.08, "cells": 127, "mean_from_the_stack_with_no_layer": -0.267}, "r2SCAN": {"vacuum_step_hafnia_less_silica_eV": -1.452, "slab_gap_eV": 3.678, "highest_filled_state_shares": {"Si": 0.01, "O": 0.95, "Hf": 0.01, "Pm": 0.03}, "lowest_empty_state_shares": {"Si": 0.0, "O": 0.41, "Hf": 0.54, "Pm": 0.05}, "threshold_shift_V": 0.056, "largest_force_left_eV_per_angstrom": 0.119, "dopants": {"Pm": {"effective_coordination_number": 5.27, "oxygen_bond_angstrom": 2.38, "share_of_its_oxygens_on_Si": 0.5, "share_of_its_oxygens_on_Hf": 0.55}}, "Si_O_Si_bridges": 38, "oxygens_on_one_Si": 20, "O_O_bonds": 0}, "structure_from_the_learned_potentials": {"cell_angstrom": [10.5, 10.5, 29.0], "elements": "Si O O Si O O O O O O O O O O Si O O O O Si O Si O Si O O O Si O O Si O Si Si O O O O O Si O O Si Si Si Si Si O O O O O O Si Si O O O Si Si Si Si O O O O O O Si Si O O O O Hf O O Hf Hf O O Hf O O O O O Hf Hf O O Hf Hf O O Hf O O O O O Hf O O O Hf Hf Hf O O Hf O O O Hf O O O O O O O O Hf O Hf Hf Hf Hf O O O O O O O O Hf Hf Hf Hf O O O Pm O O O O Pm O O Pm Pm O Pm Pm Pm O Pm O O O O", "tags": "10011111001101001000000010101101100110010001010000011001001111001111100122122122222111111222112121112121222112121222112211221121211122121222111111111111111111111111", "positions_angstrom": [[5.728, 5.613, 9.694], [6.033, 1.217, 6.125], [3.886, 8.082, 8.441], [2.156, 4.946, 16.497], [2.055, 9.96, 11.477], [0.228, 5.555, 12.207], [10.45, 9.939, 10.032], [4.262, 5.915, 10.294], [4.447, 2.524, 7.852], [1.002, 2.716, 5.089], [4.803, 4.85, 12.664], [10.059, 0.074, 12.52], [8.086, 0.843, 7.811], [1.089, 7.791, 9.278], [3.244, 1.565, 8.382], [6.092, 9.52, 7.658], [5.475, 3.585, 15.258], [9.304, 9.105, 7.86], [6.905, 5.936, 5.854], [1.547, 9.244, 5.692], [5.449, 5.414, 8.104], [9.769, 4.477, 8.321], [0.288, 3.91, 7.221], [2.596, 6.413, 5.815], [7.887, 5.64, 14.817], [10.462, 9.365, 5.413], [8.993, 7.884, 10.068], [6.982, 0.121, 6.828], [7.215, 9.429, 11.889], [6.726, 6.662, 10.339], [2.14, 1.703, 5.703], [0.551, 2.953, 11.249], [3.652, 5.43, 11.709], [4.805, 9.402, 8.629], [7.857, 9.764, 5.759], [8.736, 3.353, 8.969], [2.674, 6.605, 12.27], [8.753, 5.523, 7.631], [1.642, 5.239, 5.217], [2.195, 2.709, 11.235], [5.622, 3.816, 5.953], [9.032, 7.354, 5.796], [8.516, 5.862, 6.067], [7.964, 7.166, 15.497], [4.952, 2.414, 6.301], [0.488, 9.674, 11.603], [9.152, 8.893, 6.225], [4.192, 6.049, 5.796], [2.104, 0.169, 5.151], [2.278, 7.878, 5.11], [9.487, 4.816, 5.206], [2.731, 1.954, 9.875], [0.983, 6.983, 14.287], [5.515, 5.344, 6.468], [2.284, 7.912, 8.193], [5.164, 0.757, 12.165], [2.138, 6.531, 7.37], [2.01, 1.713, 7.339], [10.136, 8.528, 9.193], [1.142, 6.803, 12.737], [10.376, 4.435, 11.121], [7.813, 3.474, 10.299], [3.814, 0.082, 8.219], [1.738, 9.137, 7.296], [0.089, 5.012, 9.61], [0.35, 8.091, 12.044], [6.329, 4.118, 10.178], [2.781, 1.989, 12.563], [5.651, 9.72, 11.752], [0.465, 4.179, 5.631], [3.65, 2.209, 5.354], [5.425, 9.641, 10.104], [7.31, 10.042, 23.845], [2.062, 3.031, 23.862], [10.247, 9.974, 18.274], [2.062, 10.035, 23.85], [4.505, 6.528, 23.911], [2.182, 8.086, 19.804], [5.934, 3.031, 22.371], [9.749, 3.035, 23.908], [7.309, 3.038, 23.838], [0.689, 10.036, 22.378], [9.751, 6.538, 23.902], [6.431, 6.977, 16.27], [9.116, 7.203, 16.619], [5.835, 8.626, 18.349], [3.551, 6.727, 19.232], [10.083, 6.692, 18.33], [4.564, 10.386, 18.146], [2.062, 6.538, 23.861], [4.505, 3.026, 23.906], [0.691, 3.037, 22.387], [7.094, 4.706, 19.682], [10.263, 9.738, 16.317], [10.074, 4.786, 22.093], [6.092, 1.873, 16.2], [2.098, 8.283, 21.899], [0.791, 9.946, 20.22], [4.315, 0.965, 16.372], [8.98, 8.411, 19.063], [7.346, 8.285, 21.894], [4.693, 7.104, 17.56], [10.073, 8.287, 22.087], [3.727, 8.82, 17.056], [2.101, 4.788, 21.906], [8.604, 8.286, 23.476], [3.354, 1.278, 23.484], [7.268, 1.478, 19.743], [0.708, 6.66, 20.187], [7.348, 4.793, 21.89], [2.077, 1.098, 19.792], [4.505, 10.028, 23.909], [3.314, 9.776, 19.641], [9.751, 10.036, 23.902], [8.601, 1.286, 23.473], [7.345, 1.286, 21.887], [1.048, 8.252, 18.121], [6.36, 10.138, 20.315], [10.073, 1.289, 22.089], [4.818, 1.279, 22.087], [6.382, 6.561, 20.274], [5.69, 5.14, 18.067], [4.823, 4.782, 22.096], [3.354, 8.278, 23.484], [6.34, 0.942, 18.004], [6.642, 4.841, 16.217], [8.601, 4.786, 23.476], [7.158, 8.362, 19.791], [5.935, 10.032, 22.376], [1.253, 2.942, 20.123], [2.67, 4.232, 11.227], [7.519, 3.248, 16.984], [2.098, 1.29, 21.899], [4.822, 8.28, 22.093], [1.887, 4.139, 15.153], [7.311, 6.537, 23.855], [3.776, 1.702, 19.039], [0.692, 6.536, 22.384], [5.94, 6.532, 22.381], [3.357, 4.779, 23.489], [3.271, 0.0, 12.864], [8.882, 0.814, 18.755], [8.632, 5.385, 18.631], [5.881, 3.099, 20.222], [9.884, 3.047, 17.912], [8.103, 8.299, 14.376], [8.405, 3.129, 19.795], [2.3, 10.322, 14.525], [7.54, 2.082, 11.05], [2.002, 1.947, 15.763], [4.556, 8.916, 12.598], [8.726, 4.38, 11.347], [8.118, 7.178, 12.037], [3.366, 4.171, 19.647], [0.763, 5.417, 17.299], [1.738, 8.39, 15.801], [8.116, 0.137, 9.909], [5.873, 2.881, 12.834], [6.949, 1.298, 14.571], [9.087, 0.215, 14.606], [1.111, 1.004, 18.021], [3.195, 6.222, 16.419], [2.713, 3.792, 17.528], [10.183, 2.018, 15.842]]}, "structure_after_r2SCAN": {"cell_angstrom": [10.5, 10.5, 29.0], "elements": "Si O O Si O O O O O O O O O O Si O O O O Si O Si O Si O O O Si O O Si O Si Si O O O O O Si O O Si Si Si Si Si O O O O O O Si Si O O O Si Si Si Si O O O O O O Si Si O O O O Hf O O Hf Hf O O Hf O O O O O Hf Hf O O Hf Hf O O Hf O O O O O Hf O O O Hf Hf Hf O O Hf O O O Hf O O O O O O O O Hf O Hf Hf Hf Hf O O O O O O O O Hf Hf Hf Hf O O O Pm O O O O Pm O O Pm Pm O Pm Pm Pm O Pm O O O O", "tags": "10011111001101001000000010101101100110010001010000011001001111001111100122122122222111111222112121112121222112121222112211221121211122121222111111111111111111111111", "positions_angstrom": [[5.703, 5.538, 9.713], [6.033, 1.217, 6.125], [3.886, 8.082, 8.441], [2.173, 4.891, 16.182], [2.072, 9.85, 11.41], [0.099, 5.522, 12.203], [10.392, 9.906, 10.034], [4.212, 5.824, 10.254], [4.447, 2.524, 7.852], [1.002, 2.716, 5.089], [4.684, 4.644, 12.552], [10.15, 0.061, 12.515], [8.086, 0.843, 7.811], [1.078, 7.779, 9.268], [3.244, 1.565, 8.382], [6.092, 9.52, 7.658], [5.686, 3.575, 14.954], [9.304, 9.105, 7.86], [6.905, 5.936, 5.854], [1.547, 9.244, 5.692], [5.449, 5.414, 8.104], [9.769, 4.477, 8.321], [0.288, 3.91, 7.221], [2.596, 6.413, 5.815], [7.934, 5.702, 14.412], [10.462, 9.365, 5.413], [8.945, 7.853, 10.011], [6.982, 0.121, 6.828], [7.238, 9.394, 11.809], [6.69, 6.542, 10.438], [2.14, 1.703, 5.703], [0.459, 2.872, 11.237], [3.562, 5.325, 11.646], [4.805, 9.402, 8.629], [7.857, 9.764, 5.759], [8.724, 3.333, 8.888], [2.608, 6.528, 12.208], [8.753, 5.523, 7.631], [1.642, 5.239, 5.217], [2.108, 2.672, 11.204], [5.622, 3.816, 5.953], [9.032, 7.354, 5.796], [8.516, 5.862, 6.067], [7.979, 7.176, 15.212], [4.952, 2.414, 6.301], [0.496, 9.617, 11.573], [9.152, 8.893, 6.225], [4.192, 6.049, 5.796], [2.104, 0.169, 5.151], [2.278, 7.878, 5.11], [9.487, 4.816, 5.206], [2.7, 1.919, 9.868], [0.953, 6.941, 14.248], [5.515, 5.344, 6.468], [2.284, 7.912, 8.193], [5.172, 0.765, 12.115], [2.138, 6.531, 7.37], [2.01, 1.713, 7.339], [10.119, 8.493, 9.181], [1.083, 6.736, 12.7], [10.303, 4.368, 11.126], [7.794, 3.374, 10.202], [3.814, 0.082, 8.219], [1.738, 9.137, 7.296], [0.05, 4.989, 9.634], [0.298, 8.036, 11.996], [6.293, 4.009, 10.141], [2.701, 1.944, 12.519], [5.678, 9.718, 11.737], [0.465, 4.179, 5.631], [3.65, 2.209, 5.354], [5.442, 9.64, 10.09], [7.403, 9.951, 23.514], [2.155, 2.94, 23.532], [10.316, 9.898, 18.011], [2.155, 9.945, 23.52], [4.598, 6.437, 23.581], [2.286, 7.969, 19.479], [6.027, 2.94, 22.04], [9.842, 2.944, 23.578], [7.402, 2.948, 23.508], [0.782, 9.946, 22.048], [9.844, 6.447, 23.572], [6.435, 6.935, 15.906], [9.051, 7.082, 16.401], [5.87, 8.513, 18.04], [3.62, 6.582, 18.909], [10.156, 6.594, 18.027], [4.639, 10.3, 17.803], [2.154, 6.447, 23.53], [4.598, 2.935, 23.576], [0.784, 2.946, 22.057], [7.18, 4.609, 19.354], [10.313, 9.609, 16.074], [10.167, 4.695, 21.762], [6.177, 1.847, 15.939], [2.191, 8.193, 21.568], [0.877, 9.866, 19.903], [4.374, 0.986, 16.082], [9.049, 8.347, 18.769], [7.439, 8.194, 21.563], [4.734, 7.007, 17.197], [10.166, 8.196, 21.756], [3.807, 8.765, 16.706], [2.194, 4.698, 21.575], [8.697, 8.195, 23.145], [3.447, 1.188, 23.153], [7.339, 1.392, 19.421], [0.788, 6.586, 19.872], [7.441, 4.703, 21.559], [2.176, 1.014, 19.467], [4.598, 9.938, 23.578], [3.38, 9.692, 19.288], [9.844, 9.945, 23.571], [8.694, 1.195, 23.142], [7.438, 1.196, 21.556], [1.134, 8.154, 17.816], [6.437, 10.048, 19.986], [10.166, 1.198, 21.758], [4.911, 1.188, 21.756], [6.477, 6.463, 19.951], [5.803, 5.107, 17.714], [4.916, 4.691, 21.765], [3.446, 8.187, 23.154], [6.437, 0.815, 17.674], [6.841, 4.802, 15.922], [8.694, 4.695, 23.145], [7.217, 8.269, 19.46], [6.028, 9.941, 22.046], [1.358, 2.873, 19.779], [2.496, 4.215, 11.14], [7.628, 3.197, 16.789], [2.191, 1.2, 21.568], [4.914, 8.189, 21.763], [1.962, 4.061, 14.841], [7.404, 6.446, 23.524], [3.874, 1.654, 18.761], [0.785, 6.446, 22.053], [6.033, 6.441, 22.05], [3.45, 4.688, 23.158], [3.265, -0.009, 12.779], [8.983, 0.781, 18.444], [8.784, 5.237, 18.389], [5.941, 3.021, 19.872], [9.97, 2.949, 17.736], [8.171, 8.365, 14.17], [8.478, 3.022, 19.556], [2.285, 10.318, 14.426], [7.529, 1.948, 10.895], [2.032, 1.931, 15.54], [4.583, 8.925, 12.593], [8.655, 4.256, 11.312], [8.154, 7.183, 11.988], [3.444, 4.038, 19.302], [0.764, 5.262, 17.004], [1.799, 8.408, 15.603], [8.095, 0.004, 9.844], [5.956, 2.83, 12.636], [7.077, 1.255, 14.353], [9.171, 0.233, 14.487], [1.214, 0.937, 17.702], [3.148, 6.217, 16.123], [2.783, 3.75, 17.214], [10.245, 1.967, 15.661]]}, "notes_on_the_results": {"known_limit": "Where our DFT code holds a lanthanide's 4f shell in the core, it uses pslibrary's PAW files with an added f projector. That projector was set by agreement with VASP, so a repeat in VASP isn't wholly independent. "}, "run_times": ["melt and quench of 2 cells with the learned potential PET-MAD, 64 runs (164 atoms): 2,072 to 5,028 s each on 4 vCPUs (AMD EPYC, Intel Xeon).", "r²SCAN relaxation in our DFT code, 128 runs (164 atoms): 156 to 1,005 s each on 16 vCPUs (AMD EPYC, Intel Xeon).", "HSE06 single point in our DFT code, 4 runs (164 atoms): 430 to 716 s each on 16 vCPUs (AMD EPYC, Intel Xeon)."]}